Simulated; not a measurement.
{"formula": "LaMn4P12", "space_group": "Im-3", "property": "optical response and colour of a metal", "method": {"name": "r²SCAN", "program": "dft", "known_error": "In our tests on 21 metals, its reflectance near 633 nm missed the measured one by 4 percentage points in the median, but by 19 to 28 in copper, TiN and AuAl₂, and in an earlier test by 38 in VN."}, "notes": ["The spectrum is that of independent particles, without local fields or spin–orbit coupling. The free electrons' damping isn't calculated, but taken as 0.1 eV. The transitions between bands are smeared by 0.1 eV, and their lifetimes, which would smooth peaks and dips, are left out.", "A reflectance is a flat surface's at normal incidence, and the colour is that of its mirror reflection in daylight. They and ε are means over polarisations. The film is free-standing and has that mean ε, and the sunlight is AM1.5G. The sphere is far smaller than the wavelength, and a value for a range is a mean over photon energy.", "These are the figures of the magnetic order that is given, and can change much with that order. The plasma energy and colour can be far off if the moments are false. r²SCAN misplaces the f levels of La, so the transitions from or to them are unreliable.", "The lowest plasmon is taken as the first energy at which ε₁ rises through zero with an ε₂ under 2, or under 5 if that zero is sharp. The strongest peak of energy loss can lie far higher. Over 8 eV ε₁ often grazes zero, so the plasmon can be many eV wide, and another zero could have counted. Its energy hasn't been tested against measurement.", "The remaining notes are on the crystal's structure and ground state.", "r²SCAN can give a metal moments that are too large, or that the real one lacks, and can choose the wrong order."], "values": {"unscreened_plasma_energy_of_free_electrons_eV": 1.52, "lowest_plasmon_eV": 21.46, "interband_onset_eV": null, "reflectance_percent": {"450 nm": 48, "550 nm": 48, "633 nm": 43, "650 nm": 43}, "permittivity_at_633_nm": {"ε1": 18, "ε2": 11}, "interband_ε2": {"0.5 eV": 52, "0.75 eV": 23, "1 eV": 8.8, "1.25 eV": 7.7, "1.5 eV": 8.1, "2 eV": 11, "3 eV": 20, "5 eV": 16}, "colour_CIELAB": {"L*": 74, "a*": -3, "b*": -2, "C*": 4}, "sunlight_absorbed_by_an_opaque_piece_percent": 56, "daylight_through_a_10_nm_film_percent": 24, "absorption_of_a_small_sphere_in_water_um2_per_um3": {"400 to 700 nm": 6.4, "700 to 1350 nm": 4.2}, "mean_interband_ε2_from_800_to_2500_nm": 16}, "structure": {"cell": {"a": 7.973}, "sites": [["La", "2a", 0, 0, 0], ["Mn", "8c", 0.25, 0.25, 0.25], ["P", "24g", 0, 0.146, 0.3547]], "relaxed_in": "r²SCAN", "starting_structure": "a calculated one from the Alexandria database"}, "ground_state": {"method": "r²SCAN", "program": "dft", "energy_above_hull_meV_per_atom": 63, "magnetic_order": "ferromagnetic"}, "notes_on_the_results": {"notes": ["The mean ε₁ first rises through zero at 0.93 eV, but with an ε₂ of 12 that is too damped to count as a plasmon. The lowest zero that is sharp, or has little loss, is the plasmon at 21.46 eV.", "Up to 8 eV, the mean ε₂ of the transitions between bands has a local peak of 21 at 3.7 eV. It is already over 1 at 0.3 eV, the lowest energy that is looked at, so no onset is given. A clear window, in which it stays under 1 just above the plasmon, is looked for only where the plasmon lies under 5 eV.", "Between 0.5 and 5 eV, a small sphere of it in water absorbs with its most prominent peak at 0.98 eV, where its cross-section for each volume is 8.2 μm² per μm³ and ε is 1.8 + 9.9i. By 5 eV that cross-section has risen further, to 32. The sphere's plasmon needs ε₁ near −3.5 and a small ε₂."]}, "run_times": {"this_property": ["r²SCAN single point with independent-particle optics (17 atoms, 7×7×7 k-mesh, 178 bands, k·p interpolation between the k-points, spin-polarised): 43 s on 16 vCPUs (AMD EPYC)."]}}